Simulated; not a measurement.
{"formula": "Ru5ZnAl6", "space_group": "Immm", "property": "Bader charges", "method": {"name": "r²SCAN, with Bader's analysis of the density", "program": "our DFT code", "known_error": "In our tests on over 100 crystals, our DFT code's and VASP's mean charges of an element differed by 0.01 e in the median, and by about 0.3 e at most, in perchlorates, where our DFT code's match a calculation with all the electrons."}, "notes": ["Sites are numbered by element in the order of the structure's list, and are given only where an element's atoms differ by 0.05 e or more.", "A Bader charge is not an oxidation state: in a salt it's usually smaller, and in an alloy it also counts how the atoms share the space.", "Our own script averages the atoms' charges, and gives any maximum of the density on a bond between two like atoms of a non-metal or metalloid to those atoms.", "Electrons between the atoms, as in an electride, count as an atom's unless the density has a maximum there."], "structure": {"cell": {"a": 4.201, "b": 6.132, "c": 12.476}, "sites": [["Ru", "2a", 0, 0, 0], ["Ru", "4i", 0, 0, 0.3504], ["Ru", "4j", 0.5, 0, 0.1705], ["Zn", "2d", 0.5, 0, 0.5], ["Al", "4h", 0, 0.2786, 0.5], ["Al", "8l", 0, 0.2359, 0.1736]], "relaxed_in": "r²SCAN", "starting_structure": "a calculated one from the Alexandria database"}, "values": {"mean_charges_e": {"Ru": -2.34, "Zn": -0.23, "Al": 1.99}, "charges_of_unlike_sites_e": {"Ru1": -2.45, "Ru2": -2.09, "Ru3": -2.54}, "mean_basin_volumes_Å3": {"Ru": 22.9, "Zn": 14.1, "Al": 5.4}}, "ground_state": {"method": "r²SCAN", "program": "our DFT code", "energy_above_hull_meV_per_atom": 0, "magnetic_order": "none"}, "run_times": {"this_property": ["Our DFT code, r²SCAN single point with Bader charges (12 atoms, 540 k-points): 39 s on 4 vCPUs (AMD EPYC)."]}}